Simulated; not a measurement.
{"material": "amorphous Sn₃₅In₂₆Ga₂₄Si₁₅ oxide", "nominal_atomic_percent": {"Ga": 8.73, "In": 9.45, "O": 63.64, "Si": 5.45, "Sn": 12.73}, "how_its_cells_were_made": "The learned potential PET-MAD-S 1.6 cooled 6 melts of about 100 atoms (starting temperature 3500 to 4000 K) at 76 to 89 K/ps, with its pressure corrected to DFT's, to 45% of their starting temperature, and then to 300 K in a few ps. VASP, in r²SCAN+rVV10 without spin, then relaxed each glass's atoms and volume at 0 K. Springs kept the hot anions from pairing. So fast a quench leaves more disorder than a real glass has, and the composition may really crystallise or unmix.", "cell": "Number 1 of 6. One cell's values scatter about the glass's.", "atoms_in_the_cell": {"Ga": 9, "In": 9, "O": 63, "Si": 5, "Sn": 13}, "structure": {"method": "A learned potential's quench, last relaxed in r²SCAN+rVV10 by our DFT code.", "cubic_cell_side_angstrom": 10.66, "positions_angstrom": {"Ga": [[3.79, 6.4, 3.29], [2.51, 1.15, 9.85], [10.61, 2.19, 9.69], [7.69, 4.62, 7.31], [5.09, 7.84, 8.43], [9.15, 3.79, 4.88], [9.62, 7.53, 6.6], [4.96, 1.69, 4.23], [4.05, 3.49, 1.27]], "In": [[4.13, 4.11, 8.96], [5.41, 0.7, 10.24], [5.57, 6.47, 0.63], [9.06, 5.72, 1.62], [0.48, 9.55, 1.13], [6.51, 9.29, 2.49], [0.47, 3.13, 1.84], [0.85, 5.56, 4.44], [1.42, 2.75, 6.86]], "O": [[0.12, 4.81, 0.56], [9.31, 9.62, 0.31], [4.43, 7.77, 2.2], [7.79, 8.09, 6.22], [0.73, 6.61, 6.5], [7.37, 5.96, 2.94], [7.68, 4.17, 1.22], [5.41, 2.58, 2.33], [0.69, 0.24, 9.67], [9.02, 1.41, 8.91], [6.59, 0.65, 4.21], [4.05, 6.66, 7.37], [2.99, 9.0, 5.37], [7.05, 7.88, 0.97], [3.27, 4.88, 0.09], [7.08, 10.16, 9.83], [7.91, 2.89, 3.67], [5.15, 10.31, 1.38], [0.28, 3.76, 5.44], [0.19, 3.53, 8.44], [5.83, 4.5, 7.48], [2.06, 5.92, 2.55], [3.6, 0.69, 3.58], [9.11, 5.86, 7.46], [2.1, 9.16, 7.86], [1.9, 8.15, 0.7], [4.31, 7.67, 10.11], [9.88, 7.01, 4.55], [5.05, 9.4, 7.44], [2.9, 5.97, 4.98], [0.19, 9.4, 3.32], [9.69, 2.09, 0.68], [9.04, 6.54, 10.32], [6.71, 7.22, 8.89], [1.88, 0.98, 5.62], [5.14, 3.49, 4.73], [8.45, 2.91, 6.62], [7.86, 0.51, 2.09], [1.19, 6.35, 9.28], [4.13, 2.39, 10.28], [5.37, 6.11, 4.6], [8.27, 8.58, 3.48], [5.79, 4.61, 10.25], [9.18, 0.9, 4.48], [0.87, 1.32, 3.15], [3.65, 10.34, 9.83], [10.23, 7.42, 1.97], [8.22, 4.15, 9.19], [9.54, 8.52, 8.37], [10.06, 4.46, 3.18], [2.67, 1.39, 8.0], [4.9, 0.8, 5.97], [7.71, 0.31, 6.96], [2.62, 2.79, 2.26], [1.52, 2.48, 10.62], [10.34, 1.03, 6.91], [4.79, 5.11, 2.18], [2.28, 0.04, 1.44], [7.8, 5.06, 5.37], [5.92, 8.71, 4.45], [6.91, 2.17, 10.37], [3.13, 4.02, 7.14], [10.6, 9.25, 6.08]], "Si": [[9.81, 8.12, 3.36], [2.43, 1.18, 2.65], [7.2, 3.78, 10.4], [8.77, 1.46, 7.28], [7.94, 1.24, 3.54]], "Sn": [[6.38, 9.94, 5.97], [3.28, 10.53, 6.69], [7.21, 7.02, 4.65], [0.29, 0.14, 4.81], [4.51, 4.98, 6.03], [6.37, 4.19, 3.15], [1.73, 6.12, 0.53], [8.36, 0.73, 0.13], [3.66, 9.09, 0.79], [8.08, 8.26, 9.88], [10.15, 5.35, 9.1], [0.23, 9.91, 8.0], [2.43, 7.55, 6.55]]}}, "density": {"method": "The volume that VASP's r²SCAN+rVV10 gave after the learned potential's quench.", "known_error": "It was 4% from the measured density (root mean square) in 45 oxide glasses and dense films.", "g_per_cm3": 5.97}, "thermal_conductivity": {"method": "Calculated by the harmonic theory of Allen and Feldman, in r²SCAN+rVV10 without spin, by our plane-wave PAW DFT code. That relaxed the cell's atoms again at its volume, to 0.003 eV/Å, and found its force constants by perturbation theory, at 500 eV and Γ. They were interpolated to 4×4×4 wavevectors, with the long-ranged forces of the Born charges. A mode's diffusivity sums its couplings to the others by the heat flux, and we gave that sum's delta function a Gaussian's standard deviation of 1.2 meV, which is four spacings of the lower half of the modes. The modes have Bose–Einstein statistics, and the structure is frozen at every temperature. Anharmonicity, the long free paths of sound waves, any electrons' heat and a film's interfaces are left out.", "known_error": "It usually reads low, and it failed its check on films. For about 55 bulk oxide glasses at room temperature, it gave a median 0.8 of the measured value, and 0.65 to 1.1 for eight in ten. About a quarter of those were measured as diffusivities, which we multiplied by our own heat capacities. For 19 oxide and nitride films the median was 0.8 too, but that range was 0.5 to 1.6, and it predicted the changes between one laboratory's films no better than assuming none. In–Zn and In–Ga–Zn oxides read 0.45 to 0.75, and no oxide of Hf or Zr could be checked. Other temperatures are nearly unchecked, and the cold values can be much lower still, as Si₃N₄'s was at 100 K.", "at_300_k_w_per_m_k": 0.777, "along_x_y_and_z_at_300_k_w_per_m_k": [0.811, 0.763, 0.757], "by_temperature_w_per_m_k": {"100 K": 0.421, "150 K": 0.565, "200 K": 0.663, "250 K": 0.73, "300 K": 0.777, "400 K": 0.836, "500 K": 0.868, "600 K": 0.888}}, "dielectric_response": {"method": "Perturbation theory in r²SCAN+rVV10 by our DFT code, on a shifted 2×2×2 mesh, with the ions' part from the harmonic modes at Γ. One soft mode can dominate that part in a cell.", "known_error": "These weren't themselves checked against measurements. In 356 oxide cells both constants were a median 2% above those of a method in VASP, whose static constant erred by about 25% against measured oxides. That one was 1.6 to 1.8 times too high for five of nine films with much La or Zr, and only 0.4 to 0.6 of the four highest measured constants, those of Nb₂O₅, SrTa₂O₆, LaLuO₃ and a bismuth borate.", "electronic_dielectric_constant": 3.91, "static_dielectric_constant": 13.7, "mean_born_charges_e": {"Ga": 3.11, "In": 3.35, "O": -2.02, "Si": 3.36, "Sn": 4.02}}, "run_times": ["r²SCAN+rVV10 relaxation, perturbation theory with a field and Allen–Feldman sums in our DFT code (99 atoms): 623 s on 16 vCPUs (AMD EPYC)."]}